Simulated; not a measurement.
{"formula": "CuPtTaO6", "space_group": "P4_2nm", "property": "plasma frequency and Fermi velocity", "method": {"name": "r²SCAN+U (U = 3 eV on Cu)", "program": "The DFT code and BoltzTraP2 26.3.1", "known_error": "In our tests on 28 metals, its plasma frequencies missed the measured ones by 13% in the median and were mostly too high, most of all in the magnets Fe and FeSn, at 1.7 and 2.6 times the measured."}, "notes": ["BoltzTraP2 interpolated the bands from 256 irreducible k-points. The sums over the Fermi surface are at 300 K, without spin–orbit coupling. The plasma frequency is Drude's, unscreened. All electrons are taken to have one mean free path λ, which isn't calculated. Correlations that make electrons heavier are left out.", "These figures depend on the U, and this method can leave a real Mott insulator metallic.", "These are the figures of the magnetic order that is given, and can change much with that order.", "The remaining notes are on the crystal's structure and ground state.", "r²SCAN+U can choose the wrong magnetic order, or give one to a crystal that really has none."], "caution": "The crystal's structure or ground state is in some doubt; see the notes after the results.", "values": {"plasma_frequency_eV": 1.66, "rms_fermi_velocity_1e5_m_per_s": 2.13, "resistivity_times_mean_free_path_1e-16_ohm_m2": 40.3, "lowest_plasma_frequency_eV": 0.3, "highest_plasma_frequency_eV": 2.02, "resistivity_times_mean_free_path_along_best_axis_1e-16_ohm_m2": 27.3, "resistivity_times_mean_free_path_along_worst_axis_1e-16_ohm_m2": 879, "spin_polarisation_of_current_percent": -100}, "structure": {"cell": {"a": 4.609, "c": 9.248}, "sites": [["Cu", "2a", 0, 0, 0], ["Pt", "2a", 0, 0, 0.3352], ["Ta", "2a", 0, 0, 0.6684], ["O", "4c", 0.1966, 0.1966, 0.5039], ["O", "4c", 0.1955, 0.1955, 0.172], ["O", "4c", 0.2009, 0.2009, 0.8273]], "relaxed_in": "r²SCAN+U (U = 3 eV on Cu)", "starting_structure": "a calculated one from the Alexandria database"}, "ground_state": {"method": "r²SCAN+U", "program": "dft", "energy_above_hull_meV_per_atom": 81, "magnetic_order": "ferromagnetic", "kind_of_order_is_decided_in_this_method": false}, "notes_on_the_results": {"notes": ["The plasma frequency is 2.02 eV in the ab plane and 0.30 along c, with a root mean square of 1.66.", "The resistivity times λ is 27.3 × 10⁻¹⁶ Ω m² in the ab plane and 879 along c, with a harmonic mean of 40.3.", "The mean plasma frequency is 0.05 eV for the majority spin and 1.65 eV for the minority spin, which add in squares. In these sums the two spins have 0.00 and 0.25 states per eV and atom. With one relaxation time, the current's spin polarisation is 100%, in favour of the minority spin.", "The remaining notes are on the crystal's structure and ground state.", "The magnetic order is undecided, since the lowest states are too close to rank with confidence.", "The crystal comes out as a metal with its U, which suits insulators: a U favours moments, and an order of charges or orbitals that would open a gap can be missed.", "Spin–orbit coupling takes the ground state's density of states at the Fermi level from 0.27 to 0.33 per eV per atom."]}, "run_times": {"this_property": ["r²SCAN+U single point with band energies, 5 runs (18 atoms, 486 k-points, spin-polarised): from 23 s (bands at 50 k-points) to 1.9 min (bands at 320 k-points) on 16 vCPUs, summing to 4.5 min.", "BoltzTraP2, band interpolation and Boltzmann transport, 3 runs (18 atoms, 9 bands): from 4 s (50 irreducible k-points) to 4 s (256 irreducible k-points) on 4 vCPUs (AMD EPYC), summing to 12 s.", "Together these used 73 vCPU-minutes."]}}